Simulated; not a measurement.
{"formula": "BaGa3Ge", "space_group": "I4mm", "property": "Bader charges", "method": {"name": "r²SCAN, with Bader's analysis of the density", "program": "our DFT code", "known_error": "In our tests on over 100 crystals, our DFT code's and VASP's mean charges of an element differed by 0.01 e in the median, and by about 0.3 e at most, in perchlorates, where our DFT code's match a calculation with all the electrons."}, "notes": ["Sites are numbered by element in the order of the structure's list, and are given only where an element's atoms differ by 0.05 e or more.", "A Bader charge is not an oxidation state: in a salt it's usually smaller, and in an alloy it also counts how the atoms share the space.", "Our own script averages the atoms' charges, and gives any maximum of the density on a bond between two like atoms of a non-metal or metalloid to those atoms.", "Electrons between the atoms, as in an electride, count as an atom's unless the density has a maximum there."], "structure": {"cell": {"a": 4.696, "c": 10.278}, "sites": [["Ba", "2a", 0, 0, 0], ["Ga", "2a", 0, 0, 0.3687], ["Ga", "4b", 0, 0.5, 0.2484], ["Ge", "2a", 0, 0, 0.6211]], "relaxed_in": "r²SCAN", "starting_structure": "a calculated one from the Alexandria database"}, "values": {"mean_charges_e": {"Ba": 1.25, "Ga": -0.18, "Ge": -0.71}, "charges_of_unlike_sites_e": {"Ga1": -0.29, "Ga2": -0.13}, "mean_basin_volumes_Å3": {"Ba": 26.1, "Ga": 20.8, "Ge": 24.8}}, "ground_state": {"method": "r²SCAN", "program": "our DFT code", "energy_above_hull_meV_per_atom": 38, "magnetic_order": "none"}, "notes_on_the_results": {"notes": ["The remaining notes are on the crystal's structure and ground state.", "The crystal's relaxation began in space group Imm2 with 5 atoms in the primitive cell, and ended within 0.03 Å of the higher symmetry of space group I4mm."]}, "run_times": {"this_property": ["Our DFT code, r²SCAN single point with Bader charges (5 atoms, 864 k-points): 25 s on 4 vCPUs (AMD EPYC)."]}}